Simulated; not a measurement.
{"formula": "CeHfGe2O8", "space_group": "I-4m2", "property": "refractive index and optical absorption", "method": {"name": "r²SCAN by independent particles, moved to HSE06's gap, without excitons, local fields, phonons or spin–orbit coupling", "program": "dft", "known_error": "In our tests on 54 crystals with direct gaps over 1.2 eV, it missed the refractive index measured below the gap by 3% on average, while Abbe numbers were about a quarter too high, and absorption near the edge was often only half the measured."}, "notes": ["r²SCAN misplaces the f levels of Ce, so the transitions from or to them are unreliable.", "The onsets share the error of HSE06's gap. In our three tests on gaps that end in an empty f level, HSE06 without spin–orbit coupling lay 0 to 1.1 eV above the measured optical gap.", "Coordinates of k are in the reciprocal axes of the conventional cell.", "The remaining notes are on the crystal's structure and ground state.", "The gap in r²SCAN is typically 20 to 30% too narrow, by our tests.", "With spin–orbit coupling a gap in r²SCAN is usually too narrow, so it needn't be nearer the real one than the gap without."], "caution": "Some of these results are doubtful; see the notes after them.", "structure": {"cell": {"a": 6.88, "c": 6.357}, "sites": [["Ce", "2a", 0, 0, 0], ["Hf", "2c", 0, 0.5, 0.25], ["Ge", "2b", 0, 0, 0.5], ["Ge", "2d", 0, 0.5, 0.75], ["O", "8i", 0.1943, 0, 0.6789], ["O", "8i", 0.3214, 0, 0.0552]], "relaxed_in": "r²SCAN", "starting_structure": "a calculated one from the Alexandria database"}, "values": {"refractive_index_at_long_wavelengths": 2.0, "electronic_permittivity": 4.0, "refractive_index_at_589_nm": 2.06, "refractive_index_at_589_nm_by_polarisation": {"across c": 2.05, "along c": 2.08}, "birefringence_at_long_wavelengths": 0.033, "birefringence_at_589_nm": 0.028, "abbe_number": 22, "onset_of_direct_absorption_at_1_per_μm_eV": 3.82, "onset_above_band_gap_eV": 0.01, "onset_of_direct_absorption_at_10_per_μm_eV": 3.96, "direct_absorption_at_589_nm_per_μm": 0, "efficiency_of_an_ideal_solar_cell_0.5_μm_thick_by_direct_absorption_percent": 0.2}, "ground_state": {"method": "r²SCAN", "program": "dft", "energy_above_hull_meV_per_atom": 59, "magnetic_order": "none"}, "notes_on_the_results": {"notes": ["Every transition is moved up by 1.52 eV, which makes the least direct gap 3.82 eV, as in HSE06. That is also its band gap, to within 0.02 eV.", "The transition across r²SCAN's least direct gap, at the zone-boundary point k = (0.5, 0, 0.5), is weak: its Kane energy 2|p|²/m is 0.05 eV, as a mean over polarisations (0.08 across c and 0.01 along c). That is summed over the 2 transitions within about 0.03 eV of the lowest. No transition at that point up to 3.0 eV higher has a mean Kane energy of 1 eV.", "The polarisations' onsets lie close together: their spread, from where one reaches 1 per μm to where all do, is 0.05 eV.", "Up to 11 eV, the mean ε₂, smoothed by 0.1 eV, has peaks of 3.7 at 4.5 eV, 4.1 at 8.5 eV and 4.9 at 10.7 eV.", "Spin–orbit coupling, which is left out, narrows the least direct gap by 0.13 eV, and may move the onsets by as much."]}, "run_times": {"this_property": ["HSE06 single point with band energies (12 atoms, 4×4×4 k-mesh, bands at 2 k-points): 32 s on 16 vCPUs (Intel Xeon).", "r²SCAN single point with independent-particle optics (12 atoms, 5×5×5 k-mesh, 109 bands, k·p interpolation between the k-points): 53 s on 4 vCPUs (Intel Xeon).", "r²SCAN single point with independent-particle optics (12 atoms, 5×5×5 k-mesh, 1 k-point for the optics, 35 empty bands): 30 s on 4 vCPUs (Intel Xeon).", "Together these used 14 vCPU-minutes."]}}